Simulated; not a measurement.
{"formula": "Ba3Er2P4S16", "space_group": "Pbcn", "property": "a calculation that gave no result", "of": "the band gap in LAK, TASK, mTASK or HLE17, semilocal stand-ins for a hybrid", "method": {"name": "a meta-GGA made for gaps, starting from the crystal as relaxed in r²SCAN", "program": "VASP 6.6.1", "settings": {"functional": "mTASK"}, "in_general": "Each meta-GGA is self-consistent on the ground state's structure and magnetic order, without spin–orbit coupling. Against measured gaps, our mean signed errors for s–p semiconductors and for insulators over 4.5 eV were: TASK +0.1 and −0.5 eV, mTASK +0.4 and +0.5, LAK −0.2 and −2.4, HLE17 −0.3 and −1.7, and r²SCAN −0.6 and −2.5. All were low for oxides with empty d shells, and TASK averaged −0.7 in oxides and fluorides. VASP gives the levels, and our own scripts find the band edges. Any check in GPAW calls Libxc through a wrapper of our own for LAK and HLE17, and makes some of its PAW files afresh.", "caveats": ["Our PAW files hold the 4f electrons of Er in the core, as those of a trivalent ion, so its 4f moments and levels are left out unless a method treats that shell by name."]}, "notes": ["Its times may leave out other runs that it had begun."], "structure": {"cell": {"a": 19.251, "b": 10.324, "c": 12.657}, "sites": [["Ba", "4c", 0, 0.117, 0.25], ["Ba", "8d", 0.2269, 0.2103, 0.6086], ["Er", "8d", 0.0731, 0.3721, 0.8874], ["P", "8d", 0.102, 0.495, 0.14], ["P", "8d", 0.131, 0.0643, 0.9514], ["S", "8d", 0.0159, 0.3881, 0.0984], ["S", "8d", 0.0321, 0.1217, 0.9152], ["S", "8d", 0.068, 0.3209, 0.6706], ["S", "8d", 0.1472, 0.0709, 0.1125], ["S", "8d", 0.1499, 0.1138, 0.3938], ["S", "8d", 0.1512, 0.4339, 0.2701], ["S", "8d", 0.1666, 0.4955, 0.5138], ["S", "8d", 0.191, 0.2106, 0.8854]], "relaxed_in": "r²SCAN", "starting_structure": "a measured one from the Crystallography Open Database"}, "notes_on_the_results": {"notes": ["It was stopped before it finished."]}, "run_times": {"this_calculation": ["VASP, mTASK ground state and band-edge search, unfinished (100 atoms, 4 k-points): 8.0 h on 60 vCPUs (AMD EPYC)."]}}